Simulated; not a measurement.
{"formula": "CsGdZnTe3", "space_group": "Cmcm", "property": "magnetic order and moments", "units": {"net spin moment": "μB per formula unit", "spin moment of Gd": "μB"}, "notes": ["An atom's calculated moment is the spin within a sphere whose radius is about 0.4 of its shortest bond. That isn't what is measured: in an ionic crystal it leaves out part of the ion's spin, a tenth in one test. So no difference from a measured moment is worked out.", "The measured volume is a single paper's, mostly at room temperature, and other papers' can differ from it by 1 or 2%.", "A ground state's magnetic order is among collinear orders.", "A ground state's net spin moment is of the spins alone.", "A ground state's spin moment of Gd is of the spin within an atomic sphere.", "A hybrid's magnetic order is among a few collinear orders from r²SCAN's search.", "The starting structure is a measured one from the Crystallography Open Database, with 12 atoms in the primitive cell.", "Each ground state has the lowest of a few collinear magnetic orders, which needn't be the real crystal's.", "A method without structure_from relaxed the crystal itself. Its time sums all of its runs on this crystal, with any search of magnetic orders. A method with structure_from starts from that ground state, whose runs its time leaves out, and so does one with relaxed_again_from, which then relaxes the crystal by its own method. Runs on elements and free atoms, which many crystals share, are mostly left out too. Machines differ, so like runs' times can differ severalfold. K-points are counted before symmetry."], "calculated": {"the local density approximation": [{"method": "LDA", "program": "our DFT code", "qualified_as": {"net spin moment": "in its own antiferromagnetic order"}, "values": {"magnetic order": "antiferromagnetic", "net spin moment": 0.0, "spin moment of Gd": 6.87}, "volume_above_measured_percent": -6.7, "vCPU_hours": 1.6, "longest_run": "Our DFT code, LDA single point with band energies (24 atoms, 72 k-points, bands at 86 k-points, spin-polarised): 2.2 min on 16 vCPUs (AMD EPYC)"}], "GGAs": [{"method": "AM05", "program": "VASP 6.6.1", "qualified_as": {"net spin moment": "in its own antiferromagnetic order"}, "values": {"magnetic order": "antiferromagnetic", "net spin moment": 0.0, "spin moment of Gd": 6.89}, "volume_above_measured_percent": 1.9}, {"method": "BLYP", "program": "our DFT code", "qualified_as": {"net spin moment": "in its own antiferromagnetic order"}, "values": {"magnetic order": "antiferromagnetic", "net spin moment": 0.0, "spin moment of Gd": 6.88}, "volume_above_measured_percent": 15.5, "vCPU_hours": 1.5, "longest_run": "Our DFT code, BLYP single point (12 atoms, 96 k-points, spin-polarised): 71 s on 4 vCPUs (Intel Xeon)"}, {"method": "PBE", "program": "VASP 6.6.1", "qualified_as": {"net spin moment": "in its own antiferromagnetic order"}, "values": {"magnetic order": "antiferromagnetic", "net spin moment": 0.0, "spin moment of Gd": 6.89}, "volume_above_measured_percent": 6.6}, {"method": "PBE", "program": "our DFT code", "qualified_as": {"net spin moment": "in its own antiferromagnetic order"}, "values": {"magnetic order": "antiferromagnetic", "net spin moment": 0.0, "spin moment of Gd": 6.9}, "volume_above_measured_percent": 6.2, "vCPU_hours": 1.6, "longest_run": "Our DFT code, PBE single point (24 atoms, 24 k-points, spin-polarised, light settings): 76 s on 4 vCPUs (Intel Xeon)"}, {"method": "PBEsol", "program": "our DFT code", "qualified_as": {"net spin moment": "in its own antiferromagnetic order"}, "values": {"magnetic order": "antiferromagnetic", "net spin moment": 0.0, "spin moment of Gd": 6.9}, "volume_above_measured_percent": -1.8, "vCPU_hours": 1.7, "longest_run": "Our DFT code, PBEsol single point with band energies (24 atoms, 72 k-points, bands at 86 k-points, spin-polarised): 1.9 min on 16 vCPUs (Intel Xeon)"}, {"method": "PBEsol", "program": "VASP 6.6.1", "qualified_as": {"net spin moment": "in its own antiferromagnetic order"}, "values": {"magnetic order": "antiferromagnetic", "net spin moment": 0.0, "spin moment of Gd": 6.89}, "volume_above_measured_percent": -1.7}, {"method": "revPBE", "program": "our DFT code", "qualified_as": {"net spin moment": "in its own antiferromagnetic order"}, "values": {"magnetic order": "antiferromagnetic", "net spin moment": 0.0, "spin moment of Gd": 6.9}, "volume_above_measured_percent": 12.2, "vCPU_hours": 1.8, "longest_run": "Our DFT code, revPBE single point with band energies (24 atoms, 48 k-points, bands at 80 k-points, spin-polarised): 1.7 min on 16 vCPUs (AMD EPYC)"}, {"method": "RPBE", "program": "our DFT code", "qualified_as": {"net spin moment": "in its own antiferromagnetic order"}, "values": {"magnetic order": "antiferromagnetic", "net spin moment": 0.0, "spin moment of Gd": 6.9}, "volume_above_measured_percent": 13.9, "vCPU_hours": 1.4, "longest_run": "Our DFT code, RPBE single point with band energies (24 atoms, 48 k-points, bands at 80 k-points, spin-polarised): 93 s on 16 vCPUs (AMD EPYC)"}], "GGAs with dispersion forces": [{"method": "BEEF-vdW", "program": "VASP 6.6.1", "qualified_as": {"net spin moment": "in its own antiferromagnetic order"}, "values": {"magnetic order": "antiferromagnetic", "net spin moment": 0.0, "spin moment of Gd": 6.89}, "volume_above_measured_percent": 8.3}, {"method": "optB86b-vdW", "program": "VASP 6.6.1", "qualified_as": {"net spin moment": "in its own antiferromagnetic order"}, "values": {"magnetic order": "antiferromagnetic", "net spin moment": 0.0, "spin moment of Gd": 6.89}, "volume_above_measured_percent": -0.8}, {"method": "optB88-vdW", "program": "VASP 6.6.1", "qualified_as": {"net spin moment": "in its own antiferromagnetic order"}, "values": {"magnetic order": "antiferromagnetic", "net spin moment": 0.0, "spin moment of Gd": 6.89}, "volume_above_measured_percent": 1.4}, {"method": "PBE+D3", "program": "our DFT code", "qualified_as": {"net spin moment": "in its own antiferromagnetic order"}, "values": {"magnetic order": "antiferromagnetic", "net spin moment": 0.0, "spin moment of Gd": 6.9}, "volume_above_measured_percent": -1.7, "vCPU_hours": 1.5, "longest_run": "Our DFT code, PBE+D3 single point with band energies (24 atoms, 72 k-points, bands at 86 k-points, spin-polarised): 90 s on 16 vCPUs (AMD EPYC)"}, {"method": "rev-vdW-DF2", "program": "VASP 6.6.1", "qualified_as": {"net spin moment": "in its own antiferromagnetic order"}, "values": {"magnetic order": "antiferromagnetic", "net spin moment": 0.0, "spin moment of Gd": 6.89}, "volume_above_measured_percent": -0.1}, {"method": "revPBE+D3", "program": "our DFT code", "qualified_as": {"net spin moment": "in its own antiferromagnetic order"}, "values": {"magnetic order": "antiferromagnetic", "net spin moment": 0.0, "spin moment of Gd": 6.9}, "volume_above_measured_percent": -2.7, "vCPU_hours": 1.5, "longest_run": "Our DFT code, revPBE+D3 single point (24 atoms, 24 k-points, spin-polarised, light settings): 94 s on 4 vCPUs (Intel Xeon)"}, {"method": "rVV10", "program": "VASP 6.6.1", "qualified_as": {"net spin moment": "in its own antiferromagnetic order"}, "values": {"magnetic order": "antiferromagnetic", "net spin moment": 0.0, "spin moment of Gd": 6.89}, "volume_above_measured_percent": 2.3}, {"method": "vdW-DF-cx", "program": "VASP 6.6.1", "qualified_as": {"net spin moment": "in its own antiferromagnetic order"}, "values": {"magnetic order": "antiferromagnetic", "net spin moment": 0.0, "spin moment of Gd": 6.89}, "volume_above_measured_percent": -1.9}, {"method": "vdW-DF2", "program": "VASP 6.6.1", "qualified_as": {"net spin moment": "in its own antiferromagnetic order"}, "values": {"magnetic order": "antiferromagnetic", "net spin moment": 0.0, "spin moment of Gd": 6.88}, "volume_above_measured_percent": 12.1}, {"method": "vdW-DF3-opt2", "program": "VASP 6.6.1", "qualified_as": {"net spin moment": "in its own antiferromagnetic order"}, "values": {"magnetic order": "antiferromagnetic", "net spin moment": 0.0, "spin moment of Gd": 6.89}, "volume_above_measured_percent": -1.0}], "meta-GGAs": [{"method": "LAK", "program": "VASP 6.6.1", "qualified_as": {"net spin moment": "in its own antiferromagnetic order"}, "values": {"magnetic order": "antiferromagnetic", "net spin moment": 0.0, "spin moment of Gd": 7.04}, "volume_above_measured_percent": 7.7}, {"method": "r²SCAN", "program": "our DFT code", "qualified_as": {"net spin moment": "in its own antiferromagnetic order"}, "values": {"magnetic order": "antiferromagnetic", "net spin moment": 0.0, "spin moment of Gd": 7.02}, "volume_above_measured_percent": 3.9, "vCPU_hours": 1.6, "longest_run": "Our DFT code, r²SCAN single point (24 atoms, 12 k-points, spin-polarised, light settings): 78 s on 4 vCPUs (Intel Xeon)"}, {"method": "r²SCAN", "program": "VASP 6.6.1", "qualified_as": {"net spin moment": "in its own antiferromagnetic order"}, "values": {"magnetic order": "antiferromagnetic", "net spin moment": 0.0, "spin moment of Gd": 7.02}, "volume_above_measured_percent": 3.9}, {"method": "r²SCAN", "program": "ABINIT 10.8.3", "qualified_as": {"magnetic order": "its energy against the other sort of order wasn't established", "net spin moment": "in its own antiferromagnetic order"}, "caution": "Some of these results are doubtful; see the notes after them.", "values": {"magnetic order": "antiferromagnetic", "net spin moment": 0.0, "spin moment of Gd": 7.03}, "volume_above_measured_percent": 4.4, "notes_on_the_results": {"notes": ["The order that is lowest in the list has no final run to set against this one, so the pattern of the opposed spins is in doubt."]}}, {"method": "r²SCAN+D3", "program": "our DFT code", "qualified_as": {"net spin moment": "in its own antiferromagnetic order"}, "values": {"magnetic order": "antiferromagnetic", "net spin moment": 0.0, "spin moment of Gd": 7.02}, "volume_above_measured_percent": 0.5, "vCPU_hours": 1.6, "longest_run": "Our DFT code, r²SCAN+D3 single point (24 atoms, 12 k-points, spin-polarised, light settings): 94 s on 4 vCPUs (Intel Xeon)"}, {"method": "r²SCAN+D4", "program": "our DFT code", "qualified_as": {"net spin moment": "in its own antiferromagnetic order"}, "values": {"magnetic order": "antiferromagnetic", "net spin moment": 0.0, "spin moment of Gd": 7.02}, "volume_above_measured_percent": 1.9, "vCPU_hours": 1.7, "longest_run": "Our DFT code, r²SCAN+D4 single point with band energies (24 atoms, 72 k-points, bands at 11 k-points, spin-polarised): 1.8 min on 16 vCPUs (Intel Xeon)"}, {"method": "r²SCAN+rVV10", "program": "our DFT code", "qualified_as": {"net spin moment": "in its own antiferromagnetic order"}, "values": {"magnetic order": "antiferromagnetic", "net spin moment": 0.0, "spin moment of Gd": 7.02}, "volume_above_measured_percent": 0.0, "vCPU_hours": 1.6, "longest_run": "Our DFT code, r²SCAN+rVV10 single point with band energies (24 atoms, 72 k-points, bands at 54 k-points, spin-polarised): 58 s on 16 vCPUs (AMD EPYC)"}], "hybrid functionals": [{"method": "B3LYP", "program": "our DFT code", "qualified_as": {"net spin moment": "in its own antiferromagnetic order"}, "values": {"magnetic order": "antiferromagnetic", "net spin moment": 0.0, "spin moment of Gd": 7.03}, "volume_above_measured_percent": 12.2, "vCPU_hours": 18, "longest_run": "Our DFT code, B3LYP single point (24 atoms, 8 k-points, spin-polarised): 14 min on 32 vCPUs (Intel Xeon)"}, {"method": "HSE06", "program": "our DFT code", "qualified_as": {"net spin moment": "in its own antiferromagnetic order"}, "values": {"magnetic order": "antiferromagnetic", "net spin moment": 0.0, "spin moment of Gd": 7.04}, "volume_above_measured_percent": 5.1, "vCPU_hours": 14, "longest_run": "Our DFT code, HSE06 single point (24 atoms, 8 k-points, spin-polarised): 9.6 min on 32 vCPUs (Intel Xeon)"}, {"method": "HSE06+D3", "program": "our DFT code", "qualified_as": {"net spin moment": "in its own antiferromagnetic order"}, "values": {"magnetic order": "antiferromagnetic", "net spin moment": 0.0, "spin moment of Gd": 7.04}, "volume_above_measured_percent": -5.3, "vCPU_hours": 14, "longest_run": "Our DFT code, HSE06 single point (24 atoms, 8 k-points, spin-polarised): 6.6 min on 32 vCPUs (AMD EPYC)"}, {"method": "HSEsol", "program": "our DFT code", "qualified_as": {"net spin moment": "in its own antiferromagnetic order"}, "values": {"magnetic order": "antiferromagnetic", "net spin moment": 0.0, "spin moment of Gd": 7.04}, "volume_above_measured_percent": -0.2, "vCPU_hours": 94, "longest_run": "Our DFT code, HSEsol relaxation (24 atoms, 8 k-points, spin-polarised, 7 steps): 2.2 h on 32 vCPUs (Intel Xeon)"}, {"method": "PBE0", "program": "our DFT code", "qualified_as": {"net spin moment": "in its own antiferromagnetic order"}, "values": {"magnetic order": "antiferromagnetic", "net spin moment": 0.0, "spin moment of Gd": 7.04}, "volume_above_measured_percent": 5.0, "vCPU_hours": 12, "longest_run": "Our DFT code, PBE0 single point (24 atoms, 8 k-points, spin-polarised): 9.2 min on 32 vCPUs (AMD EPYC)"}, {"method": "r²SCAN0", "program": "our DFT code", "qualified_as": {"net spin moment": "in its own antiferromagnetic order"}, "values": {"magnetic order": "antiferromagnetic", "net spin moment": 0.0, "spin moment of Gd": 7.07}, "volume_above_measured_percent": 3.9, "vCPU_hours": 11, "longest_run": "Our DFT code, r²SCAN0 single point (24 atoms, 8 k-points, spin-polarised): 9.0 min on 32 vCPUs (AMD EPYC)"}, {"method": "r²SCANh", "program": "our DFT code", "qualified_as": {"net spin moment": "in its own antiferromagnetic order"}, "values": {"magnetic order": "antiferromagnetic", "net spin moment": 0.0, "spin moment of Gd": 7.05}, "volume_above_measured_percent": 4.0, "vCPU_hours": 17, "longest_run": "Our DFT code, r²SCANh single point (24 atoms, 8 k-points, spin-polarised): 13 min on 32 vCPUs (Intel Xeon)"}]}, "without_a_value": [{"methods": ["SCAN in VASP"], "why": "Our set-up doesn't run it."}, {"methods": ["revTPSS in VASP"], "why": "Our set-up doesn't run it."}, {"methods": ["MS2 in VASP"], "why": "Our set-up doesn't run it."}, {"methods": ["r²SCAN-L in VASP"], "why": "Our set-up doesn't run it."}, {"methods": ["OFR2 in VASP"], "why": "Our set-up doesn't run it."}, {"methods": ["linear response for U and V", "linear response for U and V in r²SCAN"], "why": "Our set-up doesn't run it: Linear response is set up here to give a U to the d shells of Sc to Cu, Y to Ag and Hf to Au, and this crystal has none of those."}]}